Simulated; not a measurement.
{"reaction": "CI4 → CI3 + I", "what": "Loss of I from carbon tetraiodide as a radical, in the gas", "about": "Each species is calculated as one uncharged molecule in vacuum, in its lowest form found, whatever its form in a real solid, liquid or vapour. Molecules are chosen to fill series, and some have never been made.", "series": ["Loss of I from MI4 as a radical, in the gas", "Loss of X from CX4 as a radical, in the gas", "Loss of I from CIZ3 as a radical, in the gas", "Loss of I from CIₙH₄₋ₙ as a radical, in the gas", "Loss of I from CIₙ as a radical, in the gas"], "method": {"program": "The DFT code, in Gaussian basis sets, with all electrons and scalar relativity (X2C).", "structures": "Shapes, conformers and spins were searched with the learned potential OrbMol-v2. The lowest few of each spin were then relaxed in PBE0-D3(BJ), which also gave the harmonic vibrations. That used x2c-TZVPPall on C and H, and the energies' basis on other atoms.", "energies": "Single points on those structures, each with a search for lower electronic states, in x2c-TZVPPall (quadruple zeta from K on) with added diffuse functions, and with no counterpoise correction. Open shells are unrestricted, and so is a singlet where that lowers it. Each species has the spin that is lowest in ωB97M-V, which is the main method. ωB97M(2) is a double hybrid.", "CCSD(T)": "On restricted Hartree–Fock orbitals, in x2c-TZVPPall, plus MP2's change on going to x2c-QZVPPall with added diffuse functions. Hf to Hg instead have cc-pwCVTZ-PP and cc-pwCVQZ-PP, with core potentials. The valence is correlated, with any shells just under it, and the rest is frozen. It isn't extrapolated to a complete basis.", "thermal_terms": "An ideal gas at 1 bar, of rigid rotors with PBE0-D3(BJ)'s unscaled harmonic vibrations. The entropy of modes under about 100 cm⁻¹ is damped by Grimme's formula. Only one conformer counts, so entropies and free energies of floppy molecules are rough. All the methods share these terms, and the spin–orbit shift.", "charges_and_bond_orders": "Intrinsic charges and spin populations come from the DFT code's own form of intrinsic atomic orbitals, and bond orders are Wiberg–Mayer indices in similar orbitals.", "spin_orbit_coupling": "Its shift is that of self-consistent two-component PBE0, in a triple-zeta basis with spin–orbit core potentials on heavy atoms. A light degenerate radical has its first-order lowering instead, and a free F, Cl or Br atom has its hydride's shift plus that lowering (an atom's from the DFT code's built-in PBE atom)."}, "check_against_measurements": "On 36 measured main-group bond enthalpies (nearly all to H, halogens or alkyls, and none of them to Ga or In), ωB97M-V is off by a mean of 10 kJ/mol (3.1%), and passes the marks that were set beforehand. Its changes between like molecules are 18% off, and 40 of the 40 clear ones have the right sign. The other methods' mean errors are PBE0-D3(BJ) 4.7% on 39, r²SCAN-D4 5.4% on 39, ωB97M(2) 3.3%, CCSD(T) 3.3% on 38. Cases that the two ωB97M functionals were probably fitted to don't count for those.", "check_of_the_search": "Of 139 random reactions that were searched again, with 2.5 times the effort and other random starts, 0 of 263 species and 2 of 32 saddles came out over 4 kJ/mol lower. The largest fall in a barrier was 41 kJ/mol (13%). The reaction enthalpies moved by a mean of 0.1 kJ/mol (0.04%). That leaves out 1 whose repeat hadn't ended.", "products_less_reactants": {"enthalpy_at_298_K_kJ_per_mol": {"ωB97M-V": 146.5, "PBE0-D3(BJ)": 142.8, "r²SCAN-D4": 128.2, "ωB97M(2)": 162.1, "CCSD(T)": 158.9}, "agreement": "The 5 values agree on its sign. They span 34 kJ/mol, or 23% of ωB97M-V's.", "its_parts_kJ_per_mol": {"ωB97M-V electronic energy": 174.2, "spin–orbit shift": -26.0, "PBE0-D3(BJ) zero-point energy": -3.1, "heating to 298 K": 1.5}, "PBE0-D3(BJ)_entropy_at_298_K_J_per_mol_K": 153, "ωB97M-V_Gibbs_energy_at_1_bar_kJ_per_mol": {"298 K": 101, "500 K": 69, "700 K": 37}, "D3(BJ)_dispersion's_part_of_PBE0's_value_kJ_per_mol": 13.6}, "the_broken_bond_in_PBE0-D3(BJ)": {"ligand": "I", "distances_Å": {"C–I": 2.149}, "bond_order": 0.97, "relaxed_force_constant_N_per_m": 178, "ligand's_intrinsic_charge_e": 0.13, "ligand's_Bader_charge_e": 0.16, "electronic_energy_to_part_the_unrelaxed_fragments_kJ_per_mol": 207, "their_relaxation_afterwards_kJ_per_mol": {"the rest": -37, "the ligand": 0}}, "ceilings_on_the_rate": {"method": "A rough ceiling, as no path was searched: the equilibrium constant, times the rate at which the two products would rejoin if every collision of hard spheres 5 Å across did so, and at most kT/h. A barrier to rejoining, a change of spin or the need to line up makes the real rate lower, perhaps by powers of ten. It's the forward rate alone, in the high-pressure limit, so a small molecule at a reactor's pressure can be far slower, and a surface far faster. The rates aren't checked against measurements, and an error of 10 kJ/mol changes one 8-fold at 300 °C. The methods share their entropies, whose error can be tenfold too, and isn't in the spread.", "200 °C": {"log10_of_the_rate_per_s": {"ωB97M-V": 1.5, "PBE0-D3(BJ)": 1.9, "r²SCAN-D4": 3.5, "ωB97M(2)": -0.2, "CCSD(T)": 0.1}, "spread_across_methods_in_powers_of_ten": 3.7, "in_ωB97M-V": {"set_by": "the products' parting", "ΔH_kJ_per_mol": 146, "log10_of_the_prefactor_of_exp(−ΔH/RT)_per_s": 17.6}}, "300 °C": {"log10_of_the_rate_per_s": {"ωB97M-V": 4.3, "PBE0-D3(BJ)": 4.7, "r²SCAN-D4": 6.0, "ωB97M(2)": 2.9, "CCSD(T)": 3.2}, "spread_across_methods_in_powers_of_ten": 3.1, "in_ωB97M-V": {"set_by": "the products' parting", "ΔH_kJ_per_mol": 146, "log10_of_the_prefactor_of_exp(−ΔH/RT)_per_s": 17.6}}, "400 °C": {"log10_of_the_rate_per_s": {"ωB97M-V": 6.3, "PBE0-D3(BJ)": 6.6, "r²SCAN-D4": 7.7, "ωB97M(2)": 5.1, "CCSD(T)": 5.3}, "spread_across_methods_in_powers_of_ten": 2.6, "in_ωB97M-V": {"set_by": "the products' parting", "ΔH_kJ_per_mol": 145, "log10_of_the_prefactor_of_exp(−ΔH/RT)_per_s": 17.6}}}, "species": [{"species": "CI4", "name": "carbon tetraiodide", "formula": "CI4", "spin": "singlet", "starts_relaxed": {"by the learned potential": 16, "by DFT, until clearly higher": 3}, "in_PBE0-D3(BJ)": {"bonds_to_the_centre": [{"ligand": "I", "count": 4, "distances_Å": {"C–I": 2.149}, "bond_order": 0.97, "relaxed_force_constant_N_per_m": 178, "ligand's_intrinsic_charge_e": 0.13}], "angles_degrees": {"I–C–I": [109, 110]}, "centre's_charge_e": {"intrinsic": -0.52, "Bader": -0.63}, "dipole_moment_D": 0.0, "highest_filled_level_eV": -7.32, "orbital_gap_eV": 3.92, "zero_point_energy_kJ_per_mol": 15.1, "entropy_at_298_K_J_per_mol_K": 385, "strongest_harmonic_infrared_bands_[cm⁻¹,km/mol]": [[598, 113]], "atoms_Å": "C 0.000 0.000 0.000; I 0.010 -1.918 -0.969; I -2.024 0.571 0.440; I 0.891 1.465 -1.295; I 1.122 -0.115 1.829"}}, {"species": "CI3", "name": "carbon triiodide", "formula": "CI3", "spin": "doublet", "⟨S²⟩_in_ωB97M-V": 0.758, "starts_relaxed": {"by the learned potential": 16, "by DFT, until clearly higher": 3}, "in_PBE0-D3(BJ)": {"bonds_to_the_centre": [{"ligand": "I", "count": 3, "distances_Å": {"C–I": 2.058}, "bond_order": 1.11, "relaxed_force_constant_N_per_m": 228, "ligand's_intrinsic_charge_e": 0.2}], "angles_degrees": {"I–C–I": [119]}, "centre's_charge_e": {"intrinsic": -0.61, "Bader": -0.67}, "centre's_intrinsic_spin_population": 0.8, "dipole_moment_D": 0.16, "highest_filled_level_eV": -6.06, "orbital_gap_eV": 3.3, "zero_point_energy_kJ_per_mol": 12.0, "entropy_at_298_K_J_per_mol_K": 357, "strongest_harmonic_infrared_bands_[cm⁻¹,km/mol]": [[135, 2], [721, 131]], "atoms_Å": "C 0.000 0.000 0.000; I 1.469 0.992 1.045; I -1.377 1.093 -1.070; I 0.264 -1.991 -0.451"}}, {"species": "I", "name": "iodine atom", "formula": "I", "smiles": "[I]", "spin": "doublet", "⟨S²⟩_in_ωB97M-V": 0.753}], "run_times": ["search over shapes, conformers and spins, with the learned potential OrbMol-v2, 2 runs (4 to 5 atoms): 15 to 17 s each on 4 vCPUs (AMD EPYC).", "PBE0-D3(BJ) relaxations and vibrations, in the DFT code (5 atoms): 569 s on 8 vCPUs (AMD EPYC).", "single points in four functionals, with PBE0's charges and bond orders, in the DFT code (5 atoms): 123 s on 8 vCPUs (AMD EPYC).", "PBE0-D3(BJ) relaxations and vibrations, in the DFT code, 2 runs (1 to 4 atoms): 6 to 820 s each on 4 vCPUs (AMD EPYC).", "single points in four functionals, with PBE0's charges and bond orders, in the DFT code, 2 runs (1 to 4 atoms): 7 to 94 s each on 4 vCPUs (AMD EPYC).", "PBE0 single points without and with spin–orbit coupling, in the DFT code, 3 runs (1 to 5 atoms): 4 to 38 s each on 4 vCPUs (AMD EPYC).", "CCSD(T) in a triple-zeta basis, and MP2 in a quadruple-zeta one, in the DFT code, 2 runs (4 to 5 atoms): 87 to 119 s each on 16 vCPUs (AMD EPYC).", "CCSD(T) in a triple-zeta basis, and MP2 in a quadruple-zeta one, in the DFT code (1 atoms): 5 s on 4 vCPUs (AMD EPYC).", "PBE0-D3(BJ) single points of the two unrelaxed fragments, in the DFT code (4 atoms): 21 s on 4 vCPUs (AMD EPYC)."]}